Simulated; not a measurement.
{"material": "amorphous B₀.₉Hf₀.₁O₀.₉₄N₀.₄ on 4H-SiC", "family": "amorphous insulators on GaN and silicon carbide", "design": {"channel": "4H-SiC", "host": "B", "guest": "Hf", "share": 0.1, "nitrogen": 0.3}, "what": "one periodic stack of amorphous B₀.₉Hf₀.₁O₀.₉₄N₀.₄ and 4H-SiC(0001), with two interfaces", "formula": "Hf5B49C120H24N25O58Si120", "method": "Quenched from the melt with the learned potential PET-MAD, and partly relaxed in r²SCAN with the channel's inner planes held. The barriers use this stack's line-up, HSE06 edges for the channel, and dielectric-dependent PBE0 edges for the vibrating glass. The channel is two mirrored halves, whose backs are capped with hydrogen and face each other across a gap.", "check_against_measurements": {"summary": "Barriers for holes were compared with 18 photoemission values from three groups, mostly of simple oxides on GaN. A change of insulator within one group's values was 0.63 eV off, against 1.03 eV for predicting no change, but among the metal oxides alone it was hardly better than predicting no change. Barriers for electrons failed the same check (1.6 eV off, no better than no change), and oxynitrides, the interface's own dipole and the other properties are unchecked.", "properties": {"barrier for holes": {"bar": "missed, with an error in a change of 0.63 eV, where 0.5 was allowed and predicting no change gives 1.03", "least_change_taken_as_resolved": "0.65 eV"}}, "failed": {"barrier for electrons": "an error in a change of 1.63 eV, against a bar of 0.50 and 1.60 for predicting no change"}}, "known_limit": "Against 12 measured cases on GaN and SiC, ten of this method's conduction edges were within about 0.8 eV, as often high as low. MgO's was about 3 eV too low, and that of an oxide of Al and Ti 1.5 eV too high. So a change in the barrier for electrons between insulators was no better than predicting none.", "caveats": ["By our own rule, a cell is partly crystallised if its cations' strongest Bragg peak is over half a perfect crystal's. Glassy ones have 0.15 to 0.4 of it, and some lie between.", "The hybrid's gaps of these glasses can miss those of real films by about 2 eV either way. Silica's is 9.9 eV against a measured 8.9 (Afanas'ev and Stesmans, 2000), and MgO's barriers on GaN are 2.3 eV for holes and 0.1 for electrons, against a measured 1.2 and 2.8 (Supardan and colleagues, 2019)."], "quench_ps": 13.8, "partly_crystallised": false, "strongest_bragg_peak_of_the_cations": 0.15, "barriers_ev": {"electrons": 2.782, "holes": 1.348}, "r2scan_gap_at_one_k_point_ev": 1.729, "largest_force_left_ev_angstrom": 0.093, "structure_from_learned_potential": {"lattice_angstrom": [[9.228, 5.328, 0.0], [-9.228, 5.328, 0.0], [0.0, 0.0, 46.553]], "sites_fractional": [["Si", 0.9945, 0.4944, 0.5877], ["Si", 0.1573, 0.8255, 0.5882], ["Si", 0.0047, 0.0072, 0.5867], ["Si", 0.1635, 0.3411, 0.5908], ["Si", 0.3275, 0.6732, 0.5889], ["Si", 0.3236, 0.163, 0.5886], ["Si", 0.4951, 0.4971, 0.5896], ["Si", 0.6765, 0.8425, 0.5881], ["Si", 0.5029, 0.0072, 0.5882], ["Si", 0.6611, 0.3287, 0.5891], ["Si", 0.8379, 0.671, 0.5894], ["Si", 0.8378, 0.1759, 0.5878], ["C", 0.1612, 0.6639, 0.5738], ["C", 0.3294, 0.997, 0.5761], ["C", 0.1671, 0.1743, 0.5746], ["C", 0.3337, 0.5061, 0.5769], ["C", 0.5041, 0.8378, 0.5773], ["C", 0.4952, 0.3311, 0.576], ["C", 0.6673, 0.6688, 0.5779], ["C", 0.8363, 0.0056, 0.5749], ["C", 0.6678, 0.1691, 0.5742], ["C", 0.8279, 0.4999, 0.5761], ["C", 0.9989, 0.8362, 0.5744], ["C", 0.0011, 0.3353, 0.5732], ["Si", 0.1654, 0.6655, 0.5341], ["Si", 0.3324, 0.9994, 0.5349], ["Si", 0.1669, 0.1688, 0.5345], ["Si", 0.3325, 0.5005, 0.5354], ["Si", 0.5011, 0.8342, 0.535], ["Si", 0.4987, 0.3325, 0.5349], ["Si", 0.6668, 0.6671, 0.5352], ["Si", 0.8337, 0.0011, 0.5342], ["Si", 0.6672, 0.1677, 0.5342], ["Si", 0.8323, 0.4997, 0.535], ["Si", 0.0002, 0.8335, 0.5342], ["Si", 0.0006, 0.3336, 0.534], ["C", 0.1667, 0.5, 0.5212], ["C", 0.3333, 0.8333, 0.5212], ["C", 0.1667, 1.0, 0.5212], ["C", 0.3333, 0.3333, 0.5212], ["C", 0.5, 0.6667, 0.5212], ["C", 0.5, 0.1667, 0.5212], ["C", 0.6667, 0.5, 0.5212], ["C", 0.8333, 0.8333, 0.5212], ["C", 0.6667, 1.0, 0.5212], ["C", 0.8333, 0.3333, 0.5212], ["C", 0.0, 0.6667, 0.5212], ["C", 0.0, 0.1667, 0.5212], ["Si", 0.1667, 0.5, 0.4805], ["Si", 0.3333, 0.8333, 0.4805], ["Si", 0.1667, 1.0, 0.4805], ["Si", 0.3333, 0.3333, 0.4805], ["Si", 0.5, 0.6667, 0.4805], ["Si", 0.5, 0.1667, 0.4805], ["Si", 0.6667, 0.5, 0.4805], ["Si", 0.8333, 0.8333, 0.4805], ["Si", 0.6667, 1.0, 0.4805], ["Si", 0.8333, 0.3333, 0.4805], ["Si", 0.0, 0.6667, 0.4805], ["Si", 0.0, 0.1667, 0.4805], ["C", 0.1667, 0.6667, 0.4669], ["C", 0.3333, 0.0, 0.4669], ["C", 0.1667, 0.1667, 0.4669], ["C", 0.3333, 0.5, 0.4669], ["C", 0.5, 0.8333, 0.4669], ["C", 0.5, 0.3333, 0.4669], ["C", 0.6667, 0.6667, 0.4669], ["C", 0.8333, 0.0, 0.4669], ["C", 0.6667, 0.1667, 0.4669], ["C", 0.8333, 0.5, 0.4669], ["C", 0.0, 0.8333, 0.4669], ["C", 0.0, 0.3333, 0.4669], ["Si", 0.1667, 0.6667, 0.4264], ["Si", 0.3333, 0.0, 0.4264], ["Si", 0.1667, 0.1667, 0.4264], ["Si", 0.3333, 0.5, 0.4264], ["Si", 0.5, 0.8333, 0.4264], ["Si", 0.5, 0.3333, 0.4264], ["Si", 0.6667, 0.6667, 0.4264], ["Si", 0.8333, 0.0, 0.4264], ["Si", 0.6667, 0.1667, 0.4264], ["Si", 0.8333, 0.5, 0.4264], ["Si", 0.0, 0.8333, 0.4264], ["Si", 0.0, 0.3333, 0.4264], ["C", 1.0, 0.5, 0.413], ["C", 0.1667, 0.8333, 0.413], ["C", 0.0, 0.0, 0.413], ["C", 0.1667, 0.3333, 0.413], ["C", 0.3333, 0.6667, 0.413], ["C", 0.3333, 0.1667, 0.413], ["C", 0.5, 0.5, 0.413], ["C", 0.6667, 0.8333, 0.413], ["C", 0.5, 1.0, 0.413], ["C", 0.6667, 0.3333, 0.413], ["C", 0.8333, 0.6667, 0.413], ["C", 0.8333, 0.1667, 0.413], ["Si", 1.0, 0.5, 0.3723], ["Si", 0.1667, 0.8333, 0.3723], ["Si", 0.0, 0.0, 0.3723], ["Si", 0.1667, 0.3333, 0.3723], ["Si", 0.3333, 0.6667, 0.3723], ["Si", 0.3333, 0.1667, 0.3723], ["Si", 0.5, 0.5, 0.3723], ["Si", 0.6667, 0.8333, 0.3723], ["Si", 0.5, 1.0, 0.3723], ["Si", 0.6667, 0.3333, 0.3723], ["Si", 0.8333, 0.6667, 0.3723], ["Si", 0.8333, 0.1667, 0.3723], ["C", 0.1667, 0.6667, 0.3588], ["C", 0.3333, 0.0, 0.3588], ["C", 0.1667, 0.1667, 0.3588], ["C", 0.3333, 0.5, 0.3588], ["C", 0.5, 0.8333, 0.3588], ["C", 0.5, 0.3333, 0.3588], ["C", 0.6667, 0.6667, 0.3588], ["C", 0.8333, 0.0, 0.3588], ["C", 0.6667, 0.1667, 0.3588], ["C", 0.8333, 0.5, 0.3588], ["C", 0.0, 0.8333, 0.3588], ["C", 0.0, 0.3333, 0.3588], ["H", 0.1667, 0.6667, 0.3358], ["H", 0.3333, 0.0, 0.3358], ["H", 0.1667, 0.1667, 0.3358], ["H", 0.3333, 0.5, 0.3358], ["H", 0.5, 0.8333, 0.3358], ["H", 0.5, 0.3333, 0.3358], ["H", 0.6667, 0.6667, 0.3358], ["H", 0.8333, 0.0, 0.3358], ["H", 0.6667, 0.1667, 0.3358], ["H", 0.8333, 0.5, 0.3358], ["H", 0.0, 0.8333, 0.3358], ["H", 0.0, 0.3333, 0.3358], ["Si", 0.001, 0.494, 0.001], ["Si", 0.1753, 0.8295, 0.9985], ["Si", 0.0001, 0.9996, 0.0008], ["Si", 0.1586, 0.3315, 0.9997], ["Si", 0.3338, 0.6666, 0.0012], ["Si", 0.3326, 0.1701, 0.9991], ["Si", 0.4996, 0.498, 0.0004], ["Si", 0.6718, 0.8347, 0.0], ["Si", 0.5092, 0.0089, 0.9998], ["Si", 0.6713, 0.3411, 0.0017], ["Si", 0.8372, 0.6637, 0.0015], ["Si", 0.8287, 0.1639, 0.0027], ["C", 0.1665, 0.6635, 0.014], ["C", 0.3362, 0.0021, 0.0115], ["C", 0.1657, 0.1676, 0.0129], ["C", 0.3316, 0.4977, 0.0126], ["C", 0.5037, 0.8362, 0.0125], ["C", 0.5, 0.3333, 0.0138], ["C", 0.6676, 0.6656, 0.0129], ["C", 0.8335, 0.9987, 0.0147], ["C", 0.6673, 0.172, 0.015], ["C", 0.8388, 0.5009, 0.015], ["C", 0.0063, 0.8328, 0.0122], ["C", 0.9969, 0.3292, 0.015], ["Si", 0.1661, 0.6662, 0.0544], ["Si", 0.3338, 0.0006, 0.0534], ["Si", 0.1664, 0.1671, 0.0539], ["Si", 0.3327, 0.4992, 0.0539], ["Si", 0.501, 0.8343, 0.0538], ["Si", 0.4997, 0.333, 0.0543], ["Si", 0.6666, 0.6664, 0.0541], ["Si", 0.8333, 0.9996, 0.0547], ["Si", 0.6664, 0.1677, 0.0549], ["Si", 0.8346, 0.5, 0.0549], ["Si", 0.0018, 0.8332, 0.0537], ["Si", 0.9996, 0.3326, 0.0549], ["C", 0.1667, 0.5, 0.0675], ["C", 0.3333, 0.8333, 0.0675], ["C", 0.1667, 1.0, 0.0675], ["C", 0.3333, 0.3333, 0.0675], ["C", 0.5, 0.6667, 0.0675], ["C", 0.5, 0.1667, 0.0675], ["C", 0.6667, 0.5, 0.0675], ["C", 0.8333, 0.8333, 0.0675], ["C", 0.6667, 1.0, 0.0675], ["C", 0.8333, 0.3333, 0.0675], ["C", 0.0, 0.6667, 0.0675], ["C", 0.0, 0.1667, 0.0675], ["Si", 0.1667, 0.5, 0.1082], ["Si", 0.3333, 0.8333, 0.1082], ["Si", 0.1667, 1.0, 0.1082], ["Si", 0.3333, 0.3333, 0.1082], ["Si", 0.5, 0.6667, 0.1082], ["Si", 0.5, 0.1667, 0.1082], ["Si", 0.6667, 0.5, 0.1082], ["Si", 0.8333, 0.8333, 0.1082], ["Si", 0.6667, 1.0, 0.1082], ["Si", 0.8333, 0.3333, 0.1082], ["Si", 0.0, 0.6667, 0.1082], ["Si", 0.0, 0.1667, 0.1082], ["C", 0.1667, 0.6667, 0.1217], ["C", 0.3333, 0.0, 0.1217], ["C", 0.1667, 0.1667, 0.1217], ["C", 0.3333, 0.5, 0.1217], ["C", 0.5, 0.8333, 0.1217], ["C", 0.5, 0.3333, 0.1217], ["C", 0.6667, 0.6667, 0.1217], ["C", 0.8333, 0.0, 0.1217], ["C", 0.6667, 0.1667, 0.1217], ["C", 0.8333, 0.5, 0.1217], ["C", 0.0, 0.8333, 0.1217], ["C", 0.0, 0.3333, 0.1217], ["Si", 0.1667, 0.6667, 0.1623], ["Si", 0.3333, 0.0, 0.1623], ["Si", 0.1667, 0.1667, 0.1623], ["Si", 0.3333, 0.5, 0.1623], ["Si", 0.5, 0.8333, 0.1623], ["Si", 0.5, 0.3333, 0.1623], ["Si", 0.6667, 0.6667, 0.1623], ["Si", 0.8333, 0.0, 0.1623], ["Si", 0.6667, 0.1667, 0.1623], ["Si", 0.8333, 0.5, 0.1623], ["Si", 0.0, 0.8333, 0.1623], ["Si", 0.0, 0.3333, 0.1623], ["C", 1.0, 0.5, 0.1757], ["C", 0.1667, 0.8333, 0.1757], ["C", 0.0, 0.0, 0.1757], ["C", 0.1667, 0.3333, 0.1757], ["C", 0.3333, 0.6667, 0.1757], ["C", 0.3333, 0.1667, 0.1757], ["C", 0.5, 0.5, 0.1757], ["C", 0.6667, 0.8333, 0.1757], ["C", 0.5, 1.0, 0.1757], ["C", 0.6667, 0.3333, 0.1757], ["C", 0.8333, 0.6667, 0.1757], ["C", 0.8333, 0.1667, 0.1757], ["Si", 1.0, 0.5, 0.2163], ["Si", 0.1667, 0.8333, 0.2163], ["Si", 0.0, 0.0, 0.2163], ["Si", 0.1667, 0.3333, 0.2163], ["Si", 0.3333, 0.6667, 0.2163], ["Si", 0.3333, 0.1667, 0.2163], ["Si", 0.5, 0.5, 0.2163], ["Si", 0.6667, 0.8333, 0.2163], ["Si", 0.5, 1.0, 0.2163], ["Si", 0.6667, 0.3333, 0.2163], ["Si", 0.8333, 0.6667, 0.2163], ["Si", 0.8333, 0.1667, 0.2163], ["C", 0.1667, 0.6667, 0.2299], ["C", 0.3333, 0.0, 0.2299], ["C", 0.1667, 0.1667, 0.2299], ["C", 0.3333, 0.5, 0.2299], ["C", 0.5, 0.8333, 0.2299], ["C", 0.5, 0.3333, 0.2299], ["C", 0.6667, 0.6667, 0.2299], ["C", 0.8333, 0.0, 0.2299], ["C", 0.6667, 0.1667, 0.2299], ["C", 0.8333, 0.5, 0.2299], ["C", 0.0, 0.8333, 0.2299], ["C", 0.0, 0.3333, 0.2299], ["H", 0.1667, 0.6667, 0.2529], ["H", 0.3333, 0.0, 0.2529], ["H", 0.1667, 0.1667, 0.2529], ["H", 0.3333, 0.5, 0.2529], ["H", 0.5, 0.8333, 0.2529], ["H", 0.5, 0.3333, 0.2529], ["H", 0.6667, 0.6667, 0.2529], ["H", 0.8333, 0.0, 0.2529], ["H", 0.6667, 0.1667, 0.2529], ["H", 0.8333, 0.5, 0.2529], ["H", 0.0, 0.8333, 0.2529], ["H", 0.0, 0.3333, 0.2529], ["O", 0.1625, 0.5324, 0.8294], ["Hf", 0.6135, 0.152, 0.8806], ["O", 0.5442, 0.9594, 0.7149], ["B", 0.7589, 0.5073, 0.9529], ["B", 0.605, 0.4628, 0.6814], ["O", 0.4912, 0.4834, 0.9646], ["O", 0.1831, 0.1936, 0.7544], ["O", 0.8515, 0.7572, 0.7562], ["N", 0.6115, 0.7616, 0.8598], ["N", 0.6124, 0.3444, 0.8842], ["B", 0.8271, 0.9066, 0.9515], ["B", 0.9766, 0.335, 0.6331], ["O", 0.8585, 0.6877, 0.6248], ["O", 0.4563, 0.7163, 0.7034], ["B", 0.7672, 0.7405, 0.7322], ["B", 0.8784, 0.2586, 0.7335], ["B", 0.0055, 0.3554, 0.7636], ["N", 0.2982, 0.8633, 0.7927], ["B", 0.7282, 0.1909, 0.7824], ["N", 0.2289, 0.8608, 0.884], ["O", 0.6542, 0.2528, 0.794], ["O", 0.7579, 0.5161, 0.924], ["O", 1.0, 0.4682, 0.9656], ["O", 0.8541, 0.1979, 0.6226], ["B", 0.5875, 0.4372, 0.8655], ["B", 0.4103, 0.3545, 0.9512], ["B", 0.2181, 0.9437, 0.7879], ["N", 0.8356, 0.2354, 0.8791], ["O", 0.5031, 0.3227, 0.6844], ["O", 0.059, 0.1146, 0.7105], ["B", 0.0968, 0.691, 0.683], ["B", 0.6124, 0.7088, 0.7715], ["B", 0.2206, 0.739, 0.6378], ["O", 0.9749, 0.4636, 0.622], ["B", 0.2836, 0.7683, 0.7718], ["B", 0.068, 0.4091, 0.814], ["O", 0.545, 0.0368, 0.9649], ["B", 0.1257, 0.8345, 0.8659], ["O", 0.2484, 0.453, 0.6768], ["O", 0.5678, 0.4328, 0.8362], ["O", 0.5286, 0.7015, 0.639], ["B", 0.3088, 0.5946, 0.8298], ["Hf", 0.2051, 0.5251, 0.7133], ["O", 0.5172, 0.0306, 0.6233], ["B", 0.3446, 0.8588, 0.897], ["O", 0.0798, 0.9458, 0.7395], ["O", 0.2699, 0.6839, 0.7526], ["B", 0.6677, 0.4742, 0.9016], ["N", 0.6363, 0.8031, 0.7949], ["O", 0.5601, 0.5603, 0.7814], ["O", 0.3567, 0.3253, 0.9232], ["N", 0.9503, 0.2931, 0.8276], ["O", 0.5777, 0.9381, 0.8307], ["O", 0.908, 0.0122, 0.6696], ["O", 0.6755, 0.0442, 0.7852], ["B", 0.9918, 0.7982, 0.8153], ["O", 0.1016, 0.4138, 0.7854], ["Hf", 0.4882, 0.2385, 0.8124], ["N", 0.699, 0.1598, 0.9225], ["B", 0.8503, 0.6553, 0.6883], ["B", 0.627, 0.8336, 0.6488], ["O", 0.622, 0.904, 0.6719], ["B", 0.0288, 0.3688, 0.9517], ["N", 0.9815, 0.7105, 0.6707], ["B", 0.4809, 0.8023, 0.9081], ["O", 0.5358, 0.7127, 0.9098], ["O", 0.211, 0.819, 0.9635], ["N", 0.4936, 0.8998, 0.8827], ["B", 0.8944, 0.9866, 0.6409], ["O", 0.6879, 0.3743, 0.9665], ["B", 0.6796, 0.1182, 0.9517], ["N", 0.0167, 0.019, 0.6238], ["O", 0.8301, 0.6386, 0.9666], ["N", 0.134, 0.3495, 0.6262], ["O", 0.3092, 0.7057, 0.6226], ["O", 0.8718, 0.9259, 0.9226], ["O", 0.1642, 0.1051, 0.667], ["O", 0.2891, 0.1419, 0.6236], ["B", 0.5261, 0.8307, 0.8545], ["O", 0.0909, 0.6322, 0.7086], ["O", 0.6948, 0.8433, 0.9642], ["B", 0.0431, 0.0756, 0.6824], ["B", 0.9866, 0.7286, 0.6399], ["B", 0.4885, 0.6479, 0.7257], ["B", 0.4208, 0.4827, 0.7944], ["B", 0.8449, 0.241, 0.9106], ["N", 0.0586, 0.8563, 0.7877], ["N", 0.6297, 0.723, 0.7401], ["O", 0.4889, 0.4742, 0.6247], ["N", 0.0339, 0.3572, 0.733], ["O", 0.8052, 0.157, 0.9677], ["N", 0.6206, 0.5603, 0.8845], ["B", 0.632, 0.9301, 0.803], ["B", 0.1097, 0.0848, 0.7345], ["O", 0.9753, 0.3184, 0.9247], ["N", 0.8487, 0.2716, 0.7638], ["N", 0.2992, 0.0958, 0.7881], ["N", 0.4613, 0.1101, 0.8455], ["O", 0.2192, 0.7233, 0.6668], ["B", 0.5734, 0.1615, 0.6375], ["B", 0.2956, 0.7663, 0.9513], ["O", 0.3761, 0.5239, 0.7344], ["O", 0.5747, 0.1934, 0.7156], ["O", 0.3574, 0.3331, 0.7909], ["O", 0.849, 0.7195, 0.8208], ["B", 0.0111, 0.0051, 0.9351], ["B", 0.636, 0.1059, 0.7146], ["B", 0.5405, 0.86, 0.6966], ["O", 0.1415, 0.0837, 0.9222], ["O", 0.824, 0.7439, 0.7056], ["B", 0.9042, 0.2698, 0.8537], ["O", 0.3284, 0.6754, 0.9662], ["N", 0.9706, 0.984, 0.9649], ["O", 0.7462, 0.9011, 0.6292], ["B", 0.5218, 0.5727, 0.6459], ["O", 0.7474, 0.5103, 0.6875], ["O", 0.5611, 0.1482, 0.6666], ["B", 0.1441, 0.3862, 0.6568], ["B", 0.16, 0.0919, 0.6377], ["B", 0.2689, 0.2014, 0.7764], ["O", 0.3683, 0.7251, 0.8459], ["B", 0.2646, 0.1876, 0.9349], ["B", 0.5937, 0.6814, 0.8854], ["Hf", 0.6424, 0.6623, 0.8255], ["O", 0.0013, 0.3464, 0.6636], ["O", 0.1254, 0.3327, 0.9645], ["O", 0.782, 0.1635, 0.7144], ["N", 0.3648, 0.808, 0.9237], ["B", 0.5459, 0.2231, 0.6887], ["Hf", 0.3375, 0.9003, 0.8369], ["N", 0.3352, 0.2057, 0.9629], ["N", 0.3989, 0.5509, 0.8175], ["B", 0.9943, 0.8508, 0.7606], ["N", 0.0977, 0.8376, 0.8386], ["O", 0.5689, 0.563, 0.6723], ["O", 0.6359, 0.2939, 0.6241], ["N", 0.1259, 0.785, 0.6247]]}, "structure_after_r2scan": {"lattice_angstrom": [[9.228, 5.328, 0.0], [-9.228, 5.328, 0.0], [0.0, 0.0, 46.553]], "sites_fractional": [["Si", 0.9945, 0.4932, 0.5878], ["Si", 0.1578, 0.8244, 0.5881], ["Si", 0.0033, 0.0048, 0.5865], ["Si", 0.1635, 0.3395, 0.5905], ["Si", 0.3282, 0.6728, 0.5888], ["Si", 0.3225, 0.1613, 0.5887], ["Si", 0.495, 0.4952, 0.5895], ["Si", 0.6756, 0.8408, 0.5883], ["Si", 0.5025, 0.0063, 0.5882], ["Si", 0.6609, 0.3275, 0.589], ["Si", 0.8377, 0.6695, 0.5894], ["Si", 0.837, 0.1738, 0.5876], ["C", 0.1612, 0.6626, 0.5737], ["C", 0.3295, 0.9963, 0.5761], ["C", 0.1664, 0.1727, 0.5744], ["C", 0.334, 0.5053, 0.5768], ["C", 0.5043, 0.8372, 0.577], ["C", 0.4946, 0.3294, 0.5759], ["C", 0.6671, 0.6675, 0.5779], ["C", 0.835, 0.0037, 0.5747], ["C", 0.6677, 0.168, 0.574], ["C", 0.8282, 0.499, 0.5761], ["C", 0.9987, 0.8348, 0.5742], ["C", 0.0006, 0.3341, 0.5731], ["Si", 0.1653, 0.6651, 0.5342], ["Si", 0.3324, 0.9992, 0.535], ["Si", 0.1668, 0.1685, 0.5345], ["Si", 0.3326, 0.5005, 0.5354], ["Si", 0.5013, 0.8341, 0.5351], ["Si", 0.4985, 0.332, 0.535], ["Si", 0.6668, 0.6668, 0.5353], ["Si", 0.8336, 0.001, 0.5342], ["Si", 0.6672, 0.1674, 0.5342], ["Si", 0.8322, 0.4995, 0.5351], ["Si", 0.0001, 0.8332, 0.5343], ["Si", 0.0006, 0.3335, 0.534], ["C", 0.1667, 0.5, 0.5212], ["C", 0.3333, 0.8333, 0.5212], ["C", 0.1667, 1.0, 0.5212], ["C", 0.3333, 0.3333, 0.5212], ["C", 0.5, 0.6667, 0.5212], ["C", 0.5, 0.1667, 0.5212], ["C", 0.6667, 0.5, 0.5212], ["C", 0.8333, 0.8333, 0.5212], ["C", 0.6667, 1.0, 0.5212], ["C", 0.8333, 0.3333, 0.5212], ["C", 0.0, 0.6667, 0.5212], ["C", 0.0, 0.1667, 0.5212], ["Si", 0.1667, 0.5, 0.4805], ["Si", 0.3333, 0.8333, 0.4805], ["Si", 0.1667, 1.0, 0.4805], ["Si", 0.3333, 0.3333, 0.4805], ["Si", 0.5, 0.6667, 0.4805], ["Si", 0.5, 0.1667, 0.4805], ["Si", 0.6667, 0.5, 0.4805], ["Si", 0.8333, 0.8333, 0.4805], ["Si", 0.6667, 1.0, 0.4805], ["Si", 0.8333, 0.3333, 0.4805], ["Si", 0.0, 0.6667, 0.4805], ["Si", 0.0, 0.1667, 0.4805], ["C", 0.1667, 0.6667, 0.4669], ["C", 0.3333, 0.0, 0.4669], ["C", 0.1667, 0.1667, 0.4669], ["C", 0.3333, 0.5, 0.4669], ["C", 0.5, 0.8333, 0.4669], ["C", 0.5, 0.3333, 0.4669], ["C", 0.6667, 0.6667, 0.4669], ["C", 0.8333, 0.0, 0.4669], ["C", 0.6667, 0.1667, 0.4669], ["C", 0.8333, 0.5, 0.4669], ["C", 0.0, 0.8333, 0.4669], ["C", 0.0, 0.3333, 0.4669], ["Si", 0.1667, 0.6667, 0.4264], ["Si", 0.3333, 0.0, 0.4264], ["Si", 0.1667, 0.1667, 0.4264], ["Si", 0.3333, 0.5, 0.4264], ["Si", 0.5, 0.8333, 0.4264], ["Si", 0.5, 0.3333, 0.4264], ["Si", 0.6667, 0.6667, 0.4264], ["Si", 0.8333, 0.0, 0.4264], ["Si", 0.6667, 0.1667, 0.4264], ["Si", 0.8333, 0.5, 0.4264], ["Si", 0.0, 0.8333, 0.4264], ["Si", 0.0, 0.3333, 0.4264], ["C", 1.0, 0.5, 0.413], ["C", 0.1667, 0.8333, 0.413], ["C", 0.0, 0.0, 0.413], ["C", 0.1667, 0.3333, 0.413], ["C", 0.3333, 0.6667, 0.413], ["C", 0.3333, 0.1667, 0.413], ["C", 0.5, 0.5, 0.413], ["C", 0.6667, 0.8333, 0.413], ["C", 0.5, 1.0, 0.413], ["C", 0.6667, 0.3333, 0.413], ["C", 0.8333, 0.6667, 0.413], ["C", 0.8333, 0.1667, 0.413], ["Si", 1.0, 0.5, 0.3723], ["Si", 0.1667, 0.8333, 0.3723], ["Si", 0.0, 0.0, 0.3723], ["Si", 0.1667, 0.3333, 0.3723], ["Si", 0.3333, 0.6667, 0.3723], ["Si", 0.3333, 0.1667, 0.3723], ["Si", 0.5, 0.5, 0.3723], ["Si", 0.6667, 0.8333, 0.3723], ["Si", 0.5, 1.0, 0.3723], ["Si", 0.6667, 0.3333, 0.3723], ["Si", 0.8333, 0.6667, 0.3723], ["Si", 0.8333, 0.1667, 0.3723], ["C", 0.1667, 0.6667, 0.3588], ["C", 0.3333, 0.0, 0.3588], ["C", 0.1667, 0.1667, 0.3588], ["C", 0.3333, 0.5, 0.3588], ["C", 0.5, 0.8333, 0.3588], ["C", 0.5, 0.3333, 0.3588], ["C", 0.6667, 0.6667, 0.3588], ["C", 0.8333, 0.0, 0.3588], ["C", 0.6667, 0.1667, 0.3588], ["C", 0.8333, 0.5, 0.3588], ["C", 0.0, 0.8333, 0.3588], ["C", 0.0, 0.3333, 0.3588], ["H", 0.1667, 0.6667, 0.3358], ["H", 0.3333, 0.0, 0.3358], ["H", 0.1667, 0.1667, 0.3358], ["H", 0.3333, 0.5, 0.3358], ["H", 0.5, 0.8333, 0.3358], ["H", 0.5, 0.3333, 0.3358], ["H", 0.6667, 0.6667, 0.3358], ["H", 0.8333, 0.0, 0.3358], ["H", 0.6667, 0.1667, 0.3358], ["H", 0.8333, 0.5, 0.3358], ["H", 0.0, 0.8333, 0.3358], ["H", 0.0, 0.3333, 0.3358], ["Si", 0.0005, 0.4927, 0.0006], ["Si", 0.176, 0.8282, 0.9979], ["Si", 0.9993, 0.998, 0.0004], ["Si", 0.1582, 0.3304, 0.9995], ["Si", 0.3337, 0.6652, 0.0009], ["Si", 0.3321, 0.169, 0.9989], ["Si", 0.4991, 0.4966, 0.0002], ["Si", 0.6713, 0.8335, 0.9998], ["Si", 0.5091, 0.0075, 0.9994], ["Si", 0.6704, 0.339, 0.0015], ["Si", 0.8362, 0.6618, 0.0009], ["Si", 0.8285, 0.1628, 0.0025], ["C", 0.1662, 0.6622, 0.0138], ["C", 0.3361, 0.0011, 0.0113], ["C", 0.1651, 0.1664, 0.0128], ["C", 0.3316, 0.4968, 0.0125], ["C", 0.5035, 0.8349, 0.0124], ["C", 0.4996, 0.332, 0.0138], ["C", 0.6673, 0.6646, 0.0127], ["C", 0.8333, 0.9978, 0.0146], ["C", 0.6671, 0.1708, 0.0149], ["C", 0.8383, 0.4996, 0.0149], ["C", 0.0059, 0.8313, 0.0117], ["C", 0.9966, 0.3284, 0.015], ["Si", 0.1658, 0.6658, 0.0541], ["Si", 0.3338, 0.0004, 0.0532], ["Si", 0.1661, 0.1668, 0.0537], ["Si", 0.3326, 0.4989, 0.0538], ["Si", 0.5011, 0.834, 0.0537], ["Si", 0.4996, 0.3327, 0.0541], ["Si", 0.6665, 0.6662, 0.0538], ["Si", 0.8332, 0.9995, 0.0545], ["Si", 0.6664, 0.1676, 0.0547], ["Si", 0.8347, 0.4998, 0.0547], ["Si", 0.0018, 0.8326, 0.0534], ["Si", 0.9993, 0.3324, 0.0548], ["C", 0.1667, 0.5, 0.0675], ["C", 0.3333, 0.8333, 0.0675], ["C", 0.1667, 1.0, 0.0675], ["C", 0.3333, 0.3333, 0.0675], ["C", 0.5, 0.6667, 0.0675], ["C", 0.5, 0.1667, 0.0675], ["C", 0.6667, 0.5, 0.0675], ["C", 0.8333, 0.8333, 0.0675], ["C", 0.6667, 1.0, 0.0675], ["C", 0.8333, 0.3333, 0.0675], ["C", 0.0, 0.6667, 0.0675], ["C", 0.0, 0.1667, 0.0675], ["Si", 0.1667, 0.5, 0.1082], ["Si", 0.3333, 0.8333, 0.1082], ["Si", 0.1667, 1.0, 0.1082], ["Si", 0.3333, 0.3333, 0.1082], ["Si", 0.5, 0.6667, 0.1082], ["Si", 0.5, 0.1667, 0.1082], ["Si", 0.6667, 0.5, 0.1082], ["Si", 0.8333, 0.8333, 0.1082], ["Si", 0.6667, 1.0, 0.1082], ["Si", 0.8333, 0.3333, 0.1082], ["Si", 0.0, 0.6667, 0.1082], ["Si", 0.0, 0.1667, 0.1082], ["C", 0.1667, 0.6667, 0.1217], ["C", 0.3333, 0.0, 0.1217], ["C", 0.1667, 0.1667, 0.1217], ["C", 0.3333, 0.5, 0.1217], ["C", 0.5, 0.8333, 0.1217], ["C", 0.5, 0.3333, 0.1217], ["C", 0.6667, 0.6667, 0.1217], ["C", 0.8333, 0.0, 0.1217], ["C", 0.6667, 0.1667, 0.1217], ["C", 0.8333, 0.5, 0.1217], ["C", 0.0, 0.8333, 0.1217], ["C", 0.0, 0.3333, 0.1217], ["Si", 0.1667, 0.6667, 0.1623], ["Si", 0.3333, 0.0, 0.1623], ["Si", 0.1667, 0.1667, 0.1623], ["Si", 0.3333, 0.5, 0.1623], ["Si", 0.5, 0.8333, 0.1623], ["Si", 0.5, 0.3333, 0.1623], ["Si", 0.6667, 0.6667, 0.1623], ["Si", 0.8333, 0.0, 0.1623], ["Si", 0.6667, 0.1667, 0.1623], ["Si", 0.8333, 0.5, 0.1623], ["Si", 0.0, 0.8333, 0.1623], ["Si", 0.0, 0.3333, 0.1623], ["C", 1.0, 0.5, 0.1757], ["C", 0.1667, 0.8333, 0.1757], ["C", 0.0, 0.0, 0.1757], ["C", 0.1667, 0.3333, 0.1757], ["C", 0.3333, 0.6667, 0.1757], ["C", 0.3333, 0.1667, 0.1757], ["C", 0.5, 0.5, 0.1757], ["C", 0.6667, 0.8333, 0.1757], ["C", 0.5, 1.0, 0.1757], ["C", 0.6667, 0.3333, 0.1757], ["C", 0.8333, 0.6667, 0.1757], ["C", 0.8333, 0.1667, 0.1757], ["Si", 1.0, 0.5, 0.2163], ["Si", 0.1667, 0.8333, 0.2163], ["Si", 0.0, 0.0, 0.2163], ["Si", 0.1667, 0.3333, 0.2163], ["Si", 0.3333, 0.6667, 0.2163], ["Si", 0.3333, 0.1667, 0.2163], ["Si", 0.5, 0.5, 0.2163], ["Si", 0.6667, 0.8333, 0.2163], ["Si", 0.5, 1.0, 0.2163], ["Si", 0.6667, 0.3333, 0.2163], ["Si", 0.8333, 0.6667, 0.2163], ["Si", 0.8333, 0.1667, 0.2163], ["C", 0.1667, 0.6667, 0.2299], ["C", 0.3333, 0.0, 0.2299], ["C", 0.1667, 0.1667, 0.2299], ["C", 0.3333, 0.5, 0.2299], ["C", 0.5, 0.8333, 0.2299], ["C", 0.5, 0.3333, 0.2299], ["C", 0.6667, 0.6667, 0.2299], ["C", 0.8333, 0.0, 0.2299], ["C", 0.6667, 0.1667, 0.2299], ["C", 0.8333, 0.5, 0.2299], ["C", 0.0, 0.8333, 0.2299], ["C", 0.0, 0.3333, 0.2299], ["H", 0.1667, 0.6667, 0.2529], ["H", 0.3333, 0.0, 0.2529], ["H", 0.1667, 0.1667, 0.2529], ["H", 0.3333, 0.5, 0.2529], ["H", 0.5, 0.8333, 0.2529], ["H", 0.5, 0.3333, 0.2529], ["H", 0.6667, 0.6667, 0.2529], ["H", 0.8333, 0.0, 0.2529], ["H", 0.6667, 0.1667, 0.2529], ["H", 0.8333, 0.5, 0.2529], ["H", 0.0, 0.8333, 0.2529], ["H", 0.0, 0.3333, 0.2529], ["O", 0.1653, 0.5094, 0.8308], ["Hf", 0.6158, 0.141, 0.8797], ["O", 0.5497, 0.9527, 0.7149], ["B", 0.7569, 0.5022, 0.9525], ["B", 0.607, 0.4558, 0.6816], ["O", 0.4918, 0.4818, 0.9644], ["O", 0.1862, 0.1789, 0.7532], ["O", 0.8561, 0.7487, 0.7551], ["N", 0.6136, 0.7484, 0.8594], ["N", 0.6142, 0.3325, 0.8839], ["B", 0.8259, 0.9076, 0.9512], ["B", 0.977, 0.3317, 0.633], ["O", 0.8599, 0.6871, 0.6247], ["O", 0.4622, 0.7092, 0.7028], ["B", 0.7701, 0.7341, 0.7315], ["B", 0.8869, 0.246, 0.7338], ["B", 0.0122, 0.3448, 0.7637], ["N", 0.3056, 0.8532, 0.7923], ["B", 0.7347, 0.1749, 0.7823], ["N", 0.2358, 0.8587, 0.883], ["O", 0.6617, 0.2376, 0.7941], ["O", 0.756, 0.508, 0.9237], ["O", 0.9985, 0.4653, 0.9653], ["O", 0.8538, 0.1943, 0.6224], ["B", 0.5877, 0.4229, 0.8647], ["B", 0.4117, 0.3531, 0.951], ["B", 0.2233, 0.93, 0.7869], ["N", 0.8377, 0.2227, 0.8786], ["O", 0.508, 0.3153, 0.6857], ["O", 0.0464, 0.0911, 0.711], ["B", 0.0993, 0.6887, 0.6829], ["B", 0.617, 0.6946, 0.7712], ["B", 0.2237, 0.7412, 0.6378], ["O", 0.9744, 0.4602, 0.622], ["B", 0.289, 0.757, 0.7716], ["B", 0.0733, 0.3898, 0.8143], ["O", 0.5448, 0.0349, 0.9647], ["B", 0.1313, 0.8286, 0.8647], ["O", 0.2506, 0.4489, 0.6761], ["O", 0.5708, 0.4171, 0.8355], ["O", 0.5279, 0.6921, 0.6387], ["B", 0.3123, 0.5773, 0.8302], ["Hf", 0.2064, 0.5188, 0.7132], ["O", 0.5182, 0.0303, 0.6232], ["B", 0.3471, 0.8514, 0.8964], ["O", 0.0886, 0.9316, 0.7385], ["O", 0.2731, 0.6755, 0.7515], ["B", 0.6649, 0.4616, 0.9013], ["N", 0.6415, 0.788, 0.7947], ["O", 0.564, 0.5463, 0.781], ["O", 0.359, 0.3246, 0.923], ["N", 0.9569, 0.2693, 0.8274], ["O", 0.5799, 0.9239, 0.8299], ["O", 0.8997, 0.0037, 0.669], ["O", 0.6782, 0.0271, 0.7841], ["B", 0.9973, 0.7837, 0.814], ["O", 0.1076, 0.4038, 0.7857], ["Hf", 0.4929, 0.2241, 0.8112], ["N", 0.7003, 0.1533, 0.922], ["B", 0.8522, 0.6511, 0.6876], ["B", 0.6211, 0.8262, 0.6481], ["O", 0.6141, 0.8984, 0.6705], ["B", 0.0271, 0.3654, 0.9515], ["N", 0.9843, 0.7078, 0.6703], ["B", 0.4807, 0.7906, 0.9076], ["O", 0.5337, 0.6994, 0.9092], ["O", 0.2138, 0.8177, 0.963], ["N", 0.4945, 0.8868, 0.8821], ["B", 0.8888, 0.982, 0.6403], ["O", 0.6853, 0.3698, 0.9665], ["B", 0.6798, 0.1154, 0.9513], ["N", 0.0121, 0.016, 0.6234], ["O", 0.8287, 0.6344, 0.9661], ["N", 0.1339, 0.3469, 0.6259], ["O", 0.3138, 0.7102, 0.6223], ["O", 0.8698, 0.9303, 0.9223], ["O", 0.1563, 0.0988, 0.667], ["O", 0.2838, 0.1375, 0.6235], ["B", 0.528, 0.8166, 0.8537], ["O", 0.0917, 0.6261, 0.7081], ["O", 0.6941, 0.843, 0.9641], ["B", 0.0336, 0.0631, 0.6825], ["B", 0.9884, 0.7275, 0.6398], ["B", 0.4911, 0.639, 0.7254], ["B", 0.4239, 0.4678, 0.7942], ["B", 0.8459, 0.2335, 0.9101], ["N", 0.0642, 0.8405, 0.7864], ["N", 0.6317, 0.7115, 0.7399], ["O", 0.4866, 0.4664, 0.6244], ["N", 0.0408, 0.3495, 0.733], ["O", 0.8054, 0.1553, 0.9676], ["N", 0.618, 0.5458, 0.8839], ["B", 0.6359, 0.9146, 0.8024], ["B", 0.1098, 0.0677, 0.7339], ["O", 0.9756, 0.3143, 0.9245], ["N", 0.8567, 0.2558, 0.7641], ["N", 0.3038, 0.0823, 0.7868], ["N", 0.4675, 0.0988, 0.8445], ["O", 0.2235, 0.7251, 0.6666], ["B", 0.5795, 0.1614, 0.6376], ["B", 0.2972, 0.7629, 0.9509], ["O", 0.3778, 0.5148, 0.7337], ["O", 0.589, 0.1901, 0.7159], ["O", 0.3597, 0.3191, 0.7898], ["O", 0.8548, 0.7078, 0.8201], ["B", 0.0095, 0.0076, 0.9347], ["B", 0.6457, 0.0984, 0.7149], ["B", 0.5414, 0.8529, 0.6963], ["O", 0.1395, 0.0873, 0.9218], ["O", 0.8246, 0.7397, 0.7045], ["B", 0.9105, 0.2532, 0.8535], ["O", 0.328, 0.6711, 0.966], ["N", 0.9698, 0.9832, 0.9645], ["O", 0.7404, 0.8966, 0.6282], ["B", 0.5195, 0.563, 0.646], ["O", 0.7505, 0.5061, 0.6868], ["O", 0.5754, 0.1503, 0.6667], ["B", 0.145, 0.3823, 0.6565], ["B", 0.1542, 0.0877, 0.6377], ["B", 0.2725, 0.1874, 0.7754], ["O", 0.3701, 0.7103, 0.8456], ["B", 0.264, 0.1877, 0.9347], ["B", 0.5929, 0.6683, 0.8848], ["Hf", 0.6469, 0.6464, 0.8255], ["O", 0.0022, 0.3419, 0.6635], ["O", 0.1244, 0.3302, 0.9645], ["O", 0.7905, 0.1512, 0.7146], ["N", 0.366, 0.8009, 0.9232], ["B", 0.5576, 0.2204, 0.6894], ["Hf", 0.3417, 0.8869, 0.8366], ["N", 0.3351, 0.2043, 0.9626], ["N", 0.4043, 0.5377, 0.8173], ["B", 0.9997, 0.8373, 0.7596], ["N", 0.1045, 0.8241, 0.837], ["O", 0.5668, 0.5522, 0.6721], ["O", 0.6372, 0.293, 0.6239], ["N", 0.1271, 0.7838, 0.6246]]}, "definitions": "The barrier for holes is the channel's valence edge less the insulator's, and that for electrons is the insulator's conduction edge less the channel's. By our own rule, the glass's valence edge passes over one filled level for every 20 anions, which in oxides usually puts it 0.2 to 0.7 eV under the highest, and with nitrogen can put it further. Its conduction edge passes over up to as many empty levels that are spread over fewer than ten atoms.", "run_times": ["r²SCAN and HSE06 on the channel's crystal (8 atoms): 8 s on 16 vCPUs (Intel Xeon).", "melt, quench and vibrations of the glass with PET-MAD, 6 runs (134 atoms): 1,932 to 4,497 s each on 4 vCPUs (AMD EPYC, Intel Xeon).", "r²SCAN relaxation of the glass in the DFT code, 6 runs (134 atoms): 381 to 824 s each on 16 vCPUs (AMD EPYC, Intel Xeon).", "levels of the glass in the DFT code, once with HSE06 and twice with dielectric-dependent PBE0, 6 runs (134 atoms): 260 to 467 s each on 16 vCPUs (AMD EPYC).", "melt and quench of the insulator on the channel with PET-MAD, 10 runs (305 atoms): 695 to 1,688 s each on 16 vCPUs (AMD EPYC, Intel Xeon).", "r²SCAN relaxation of the stack in the DFT code, 10 runs (401 atoms): 182 to 498 s each on 16 vCPUs (AMD EPYC, Intel Xeon)."]}